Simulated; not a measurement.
{"formula": "InP", "space_group": "P6_3mc", "property": "point defect", "of": {"defect": "Eu on In's site"}, "method": {"name": "HSE06 supercell at one k-point, with the atoms held where r²SCAN+rVV10 left them after a search in PBEsol, and corrected for its size", "program": "VASP 6.6.1, with our DFT code for the band gap and the permittivities, and pydefect 0.10.1 for the correction", "known_error": "Levels of a 4f shell weren't checked against measurement, but in r²SCAN Eu's lay 1.1 and 2.9 eV nearer the valence band, in two crystals, than an empirical model of spectra puts them."}, "notes": ["Charges from +2 to −2 were calculated, in a supercell of 48 atoms whose images lie 10.8 Å apart. There, at one mean-value k-point, away from Γ, VASP relaxed 15 defect structures with PBEsol, and then, with r²SCAN+rVV10, the best at each charge that the defect held. A relaxation stops, often at its first step in the second functional, once it is predicted to gain under 4 meV more in the first or 8 meV in the second, and that gain is counted. One that runs out of steps may have up to 50 meV left. The size correction (after Kumagai and Oba) uses a static permittivity of 11.8 to 12.5 by axis.", "Each charge's spin was set by Hund's rule. An electron that might trap itself beside it wasn't sought.", "The remaining notes are on the crystal's structure and ground state.", "The gap in r²SCAN+rVV10 is typically 20 to 30% too narrow, by our tests."], "caution": "Some of these results are doubtful; see the notes after them.", "structure": {"cell": {"a": 4.155, "c": 6.82}, "sites": [["In", "2b", "1/3", "2/3", 0], ["P", "2b", "1/3", "2/3", 0.3745]], "relaxed_in": "r²SCAN+rVV10", "starting_structure": "a calculated one from the Open Quantum Materials Database"}, "values": {"stable_charges": null, "transition_levels": null}, "ground_state": {"method": "r²SCAN+rVV10", "program": "our DFT code", "energy_above_hull_meV_per_atom": 0, "magnetic_order": "none"}, "notes_on_the_results": {"notes": ["VASP then ran HSE06 on two of the defect's structures and on the perfect cell, with the atoms held. Those are the states that were stable in r²SCAN or might become so, and the hybrid hasn't tested any other charge. The valence-band top is the perfect cell's highest level, moved by r²SCAN's step from its k-point to the true top, and the gap of 1.5 eV is HSE06's by our DFT code.", "Its levels in HSE06 aren't settled, since not every run finished soundly.", "Counting from the valence-band top, the study from r²SCAN+rVV10's energies, in the same gap, has (0/−1) at 0.75 eV.", "These further numbers aren't settled. HSE06 has only a state at a charge of −1, and so no level.", "Another form of this crystal is 5 meV per atom lower, so this one may be unstable to a distortion that this supercell can't hold."]}, "run_times": {"this_property": ["Our DFT code, r²SCAN single point, 2 runs (4 atoms): 5 s (144 k-points) and 6 s (486 k-points) on 4 vCPUs (AMD EPYC).", "Our DFT code, r²SCAN single point with band energies, 3 runs (4 atoms): from 6 s (245 k-points, bands at 4 k-points) to 9 s (144 k-points, bands at 3 k-points) on 4 vCPUs, summing to 23 s.", "Our DFT code, HSE06 single point (4 atoms, 196 k-points): 13 s on 16 vCPUs (AMD EPYC).", "Our DFT code, r²SCAN DFPT Γ-point phonons, permittivity and Born charges with their ground state (4 atoms, 320 k-points, 847-point k-mesh for the density and further k-points of its own for the field's response): 73 s on 4 vCPUs (AMD EPYC).", "pydefect, finite-size charge corrections, 18 runs: 2 to 3 s each on 4 vCPUs (AMD EPYC), summing to 38 s.", "Its runs, timed or not, include those on the perfect crystal, and the semilocal search for the defect's structures."]}}